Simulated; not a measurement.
{"material": "amorphous La₂Si₂O₇", "defect": "La vacancy", "method": "These results are calculated by density functional theory, in the hybrid HSE06 unless a key names another functional. The film is modelled by 6 periodic cells, with no surface, which were chosen from 8 for a low energy, a wide gap and few dangling bonds. First the learned potential PET-MAD-S 1.6 quenched them from the melt at about 70 K/ps, with springs to keep hot anions from pairing. r²SCAN then aged each by keeping whichever of over 100 local disturbances lowered it, and r²SCAN+rVV10 relaxed it to zero stress. Plain r²SCAN then relaxed its atoms once more. Each site is a random La atom of a cell. The film only relaxes about the defect, and isn't melted or annealed with it. The search can move the defect by a bond or more, and to another place at each charge. Our plane-wave PAW DFT code relaxed each charge at fixed volume and spin, first in r²SCAN (500 eV) from distorted starts and from the neighbouring charges' structures, and then in HSE06 (450 eV) from the best of those, at Γ. Spin–orbit coupling and zero-point motion are left out. Charged cells have Kumagai and Oba's correction, and vertical levels that of Gake et al., both in our own code, with the film's dielectric constants from perturbation theory in r²SCAN, at Γ in one to three of its cells.", "known_error": "In our tests, mostly on vacancies, H and main-group guests in oxides and nitrides, a site's thermodynamic level in HSE06 moved by 0.05 eV in VASP at the same structures (root mean square), by 0.2 in a cell four times as large, and by 0.2 with 60% more starts, which moved a mean of six sites by 0.1. Most hardly moved, and a few by 1 eV or more. Those starts moved HSE06's vertical levels by 0.4 eV, and formation energies in both HSE06 and r²SCAN by 0.2, apart from two sites in Si₃N₄. Where we compared them, HSE06's gaps of such cells lay from about 1.5 eV under measured ones (SiO₂ and AlN) to about 1 over (Nb₂O₅), so whether a level near an edge is in a real film's gap isn't settled.", "check_against_measurements": "In HSE06, eleven vertical levels in amorphous oxides were 0.9 eV from measured absorption, photoemission and detrapping energies (root mean square), which misses our bar of 0.6, though an absorption also has the attraction that these leave out. The error in a change was 1.2 eV, against 2.1 for predicting none. HSE06's thermodynamic levels in two silicate glasses failed against redox potentials in melts: under 80% of pairs were in order, and changes were worse than predicting none. A melt compensates each charge and these cells don't, and the errors follow the defect's charge, by about 1 eV for each unit.", "definitions": "A level is the Fermi level at which two relaxed charges are equal in energy, whatever barrier lies between them. A vertical level keeps the atoms of its first charge, and has no attraction between electron and hole. Each method's edges are its own highest filled and lowest empty levels of the same cell with nothing added. They can be tail states, and they and the film's own traps can lie on the miscoordinated atoms that a fast quench leaves. U is the level at which a charge gains an electron less that at which it loses one. It is given only at sites where every carrier is on or beside the defect, so its mean needn't be the difference of the mean levels. A carrier counts as spread if under about half of it lies in a sphere of 15 atoms' volume. So small a cell can't hold a shallow, hydrogen-like state. A state with no unpaired electron is spin-restricted. Each method has its own state of each charge, which is the lowest that it found, except that one with a spread carrier has to be 0.7 eV lower to count, and one with a carrier trapped elsewhere 0.5 eV. Charges that weren't tried can be lower, as the film itself can trap further carriers. A bond is any contact within 0.45 Å of the covalent radii's sum that no third atom bridges at over 80°. Formation energies have the Fermi level at the method's own valence edge, and exchange atoms with double hcp La. They leave out what the glass itself gained, where undoing the defect shows a gain. An atom's spin or share is that in its Voronoi cell.", "charges_tried": ["−1", "−2", "−3"], "site": "5 of 6", "place_angstrom": [0.71, 4.44, 2.29], "bonds_of_the_La_that_was_there_in_r2scan": "O at 2.37, O at 2.38, O at 2.38, O at 2.44, O at 2.67, O at 2.72, O at 2.76, O at 2.90 Å", "the_host_cells_atoms_by_number_of_bonds_in_r2scan": {"La": {"7": 4, "8": 13, "9": 3}, "O": {"2": 2, "3": 37, "4": 31}, "Si": {"4": 20}}, "structure_before_relaxing_made_from_the_r2scan_host": {"lattice_angstrom": [[11.786, 0.058, 0.11], [0.051, 11.281, -0.24], [0.107, -0.241, 11.636]], "positions_angstrom": {"La1": [4.78, 4.21, 3.66], "La2": [4.64, 8.33, 8.77], "La3": [4.33, 10.48, 3.99], "La4": [0.31, 7.92, 4.21], "La5": [5.18, 3.74, 9.41], "La6": [7.48, 11.22, 8.01], "La7": [5.59, -0.11, 11.48], "La8": [8.58, 6.7, 8.09], "La9": [9.68, 0.58, 11.57], "La10": [11.52, 8.8, 8.54], "La11": [2.45, 5.19, 6.98], "La12": [11.77, 4.0, 9.86], "La13": [10.41, 7.96, 0.88], "La14": [6.3, 6.34, 0.72], "La15": [2.99, 0.35, 8.51], "La16": [12.07, 11.17, 2.31], "La17": [8.87, 5.41, 3.88], "La18": [8.49, 3.2, 6.7], "La19": [7.99, 10.57, 2.6], "O20": [4.79, 10.36, 1.65], "O21": [6.49, 4.02, 1.76], "O22": [2.78, 7.4, 10.29], "O23": [6.23, 8.9, 3.96], "O24": [8.56, 5.87, 1.37], "O25": [8.06, 9.65, 6.59], "O26": [0.55, 6.13, 5.84], "O27": [2.44, 9.76, 0.33], "O28": [11.92, 0.78, 7.49], "O29": [6.97, 8.13, 9.32], "O30": [4.5, 5.45, 10.89], "O31": [4.48, 1.74, 5.13], "O32": [2.77, 1.44, 0.52], "O33": [9.53, 3.14, 4.54], "O34": [11.97, 8.89, 2.26], "O35": [10.41, 8.49, 6.34], "O36": [2.8, 3.29, 2.46], "O37": [3.59, 2.59, 7.53], "O38": [2.21, 9.66, 9.34], "O39": [0.2, 4.15, 7.41], "O40": [1.77, 1.69, 9.85], "O41": [11.02, 6.5, 8.27], "O42": [6.56, 6.21, 3.85], "O43": [0.2, 0.73, 0.2], "O44": [4.75, 5.94, 8.18], "O45": [3.5, 8.15, 1.96], "O46": [9.35, 1.18, 7.39], "O47": [9.44, 8.17, 9.94], "O48": [12.16, 8.43, 10.85], "O49": [7.64, 8.42, 0.37], "O50": [4.57, 5.13, 5.78], "O51": [6.71, 3.13, 4.75], "O52": [9.6, 1.11, 2.65], "O53": [2.24, 4.91, 9.64], "O54": [4.41, 5.82, 2.05], "O55": [9.76, 5.34, 6.28], "O56": [11.77, 2.39, 3.24], "O57": [9.77, 10.25, 0.97], "O58": [2.67, 7.62, 7.2], "O59": [8.24, 7.52, 5.2], "O60": [10.84, 5.45, 0.23], "O61": [4.05, 9.81, 6.74], "O62": [7.81, 10.37, 10.43], "O63": [10.66, 1.94, 9.59], "O64": [0.79, 3.28, 0.23], "O65": [5.9, 7.36, 6.23], "O66": [2.18, 6.11, 0.66], "O67": [10.77, 6.39, 3.15], "O68": [6.58, 1.52, 6.77], "O69": [6.47, 0.42, 4.32], "O70": [4.89, 1.89, 2.09], "O71": [7.13, 4.95, 10.31], "O72": [6.96, 5.07, 7.14], "O73": [2.68, 8.84, 4.7], "O74": [7.47, 2.58, 9.24], "O75": [2.68, 0.6, 3.01], "O76": [1.42, 9.88, 6.72], "O77": [2.5, 3.5, 5.28], "O78": [9.9, 3.74, 2.1], "O79": [10.26, 10.76, 8.91], "O80": [7.21, 1.38, 1.05], "O81": [5.1, -0.34, 9.29], "O82": [2.03, 6.26, 3.23], "O83": [5.51, 2.39, 11.3], "O84": [0.24, 10.82, 4.57], "O85": [9.04, 3.42, 11.34], "O86": [2.29, 0.83, 6.03], "O87": [9.29, 4.47, 8.9], "O88": [9.38, 9.58, 4.1], "O89": [4.91, 8.66, 11.22], "Si90": [6.12, 2.6, 1.15], "Si91": [6.63, 7.56, 4.73], "Si92": [2.94, 5.83, 10.77], "Si93": [0.93, 11.26, 5.9], "Si94": [3.02, 6.6, 2.03], "Si95": [10.56, 0.88, 8.4], "Si96": [10.17, 2.49, 3.23], "Si97": [5.58, 5.83, 6.78], "Si98": [6.15, 1.7, 5.23], "Si99": [3.16, 2.26, 5.98], "Si100": [2.76, 8.93, 6.3], "Si101": [3.22, 1.8, 2.07], "Si102": [3.91, 9.25, 0.87], "Si103": [1.92, 8.78, 10.65], "Si104": [1.44, 1.59, 11.42], "Si105": [9.08, 8.95, 5.56], "Si106": [8.24, 3.81, 9.94], "Si107": [8.0, 8.72, 10.49], "Si108": [11.24, 5.53, 6.93], "Si109": [9.53, 4.71, 0.82]}}, "gap_in_hse06_ev": 5.53, "gap_in_r2scan_ev": 4.51, "levels": [{"charges": "−1/−2", "above_valence_edge_in_hse06_ev": 2.57, "below_conduction_edge_in_hse06_ev": 2.96, "above_valence_edge_in_r2scan_ev": 1.74, "notes_on_hse06": ["Here a carrier lies mainly on the film's atoms beyond the defect's first neighbours at charge −1, in a trap that the film has anyway or that the defect made, or the defect has moved."]}, {"charges": "−2/−3", "above_valence_edge_in_hse06_ev": 1.11, "below_conduction_edge_in_hse06_ev": 4.42, "above_valence_edge_in_r2scan_ev": 0.66}, {"charges": "−1/−3", "above_valence_edge_in_hse06_ev": 1.84, "below_conduction_edge_in_hse06_ev": 3.69, "above_valence_edge_in_r2scan_ev": 1.2, "notes_on_hse06": ["Here a carrier lies mainly on the film's atoms beyond the defect's first neighbours at charge −1, in a trap that the film has anyway or that the defect made, or the defect has moved."]}], "vertical_levels": [{"from_charge": "−2", "to_charge": "−3", "above_valence_edge_in_hse06_ev": 3.2, "below_conduction_edge_in_hse06_ev": 2.33}], "states_in_hse06": [{"charge": "−1", "unpaired_electrons": 0, "carriers": "some trapped elsewhere in the film", "lowest_of_the_charges_tried_at_fermi_levels": "below 1.84 eV", "formation_energy_in_r2scan_ev": 12.37, "correction_included_in_hse06_ev": 0.78, "new_bonds_between_anions": ["O34–O57 at 1.45 Å"], "trapped_pairs": [{"what": "two holes, in a new bond", "mainly_on": [{"atom": "O34", "from_where_the_vacancy_was_made_angstrom": 5.7, "bonds": "O at 1.45, La at 2.47, La at 2.56, La at 2.60, La at 3.03 Å"}, {"atom": "O57", "from_where_the_vacancy_was_made_angstrom": 6.3, "bonds": "O at 1.45, La at 2.46, La at 2.47, La at 2.68 Å"}]}], "other_minima": [{"uncorrected_energy_over_this_in_hse06_ev": 0.58, "unpaired_electrons": 0}], "unpaired_electrons_tried_in_either_method": [0, 2], "starts": {"HSE06": 4, "r²SCAN": 32}, "largest_force_ev_per_angstrom": 0.024, "relaxed_positions_of_atoms_that_moved_over_0.15_angstrom": {"La1": [4.68, 4.35, 3.6], "La2": [4.63, 8.33, 8.92], "La3": [4.36, 10.35, 4.18], "La5": [5.22, 3.85, 9.14], "La7": [6.02, -0.69, 11.92], "La8": [8.48, 6.57, 8.33], "La9": [9.87, 0.8, 11.6], "La11": [2.39, 5.28, 6.82], "La13": [10.64, 7.75, 0.93], "La14": [6.31, 6.51, 0.38], "La15": [3.42, 0.56, 9.57], "La16": [12.32, 11.8, 2.66], "La17": [8.91, 5.63, 3.81], "La19": [8.35, 10.53, 3.06], "O20": [4.75, 9.67, 2.0], "O21": [5.94, 4.3, 1.37], "O23": [6.36, 9.09, 4.23], "O24": [8.51, 5.91, 1.22], "O25": [8.4, 9.04, 7.45], "O26": [0.44, 6.21, 5.71], "O27": [2.41, 9.27, 0.66], "O28": [11.84, 0.96, 7.33], "O29": [7.03, 7.96, 9.7], "O30": [4.54, 5.49, 10.73], "O31": [4.56, 1.34, 5.33], "O32": [3.72, 0.47, 0.31], "O33": [9.18, 3.21, 4.42], "O34": [10.73, 9.94, 2.34], "O35": [10.69, 8.59, 6.25], "O36": [1.91, 2.11, 1.32], "O37": [3.81, 2.23, 7.77], "O38": [2.52, 9.69, 9.67], "O40": [1.72, 1.97, 10.3], "O41": [10.88, 6.53, 8.18], "O42": [6.62, 6.4, 3.89], "O43": [0.22, 0.46, 0.3], "O44": [4.68, 6.04, 8.06], "O45": [3.75, 7.2, 1.63], "O47": [9.55, 7.98, 10.2], "O49": [7.58, 8.73, 0.53], "O50": [4.5, 5.52, 5.59], "O51": [6.41, 3.15, 4.79], "O52": [9.54, 1.31, 2.44], "O53": [2.35, 4.83, 9.35], "O54": [2.71, 5.25, 2.96], "O56": [11.57, 2.48, 3.57], "O57": [9.87, 10.07, 1.17], "O58": [2.42, 7.66, 7.42], "O59": [8.39, 7.74, 5.2], "O60": [10.67, 5.52, -0.07], "O61": [4.05, 9.72, 6.98], "O62": [8.18, 10.35, 10.43], "O64": [-0.4, 2.9, 0.18], "O65": [6.13, 7.43, 6.36], "O66": [2.07, 5.58, 0.34], "O67": [10.3, 7.21, 3.18], "O68": [6.85, 1.25, 6.5], "O69": [6.46, 0.53, 3.92], "O70": [4.48, 2.34, 1.97], "O71": [7.25, 5.03, 10.12], "O72": [6.81, 4.98, 7.12], "O73": [2.65, 8.79, 4.94], "O75": [2.91, 0.4, 2.92], "O76": [1.38, 9.95, 6.96], "O77": [2.94, 3.37, 5.52], "O78": [9.83, 3.99, 2.14], "O79": [10.48, 10.73, 8.85], "O80": [6.75, 1.67, 0.77], "O81": [5.47, -0.61, 9.62], "O82": [1.08, 7.26, 2.11], "O83": [4.96, 2.57, 10.98], "O84": [0.41, 10.69, 4.65], "O87": [9.33, 4.29, 8.83], "O88": [8.99, 10.32, 5.14], "O89": [4.91, 8.38, 11.34], "Si90": [5.61, 2.82, 0.78], "Si91": [6.77, 7.69, 4.85], "Si92": [2.95, 5.68, 10.59], "Si94": [2.32, 6.28, 1.82], "Si96": [10.04, 2.69, 3.17], "Si98": [6.18, 1.6, 5.09], "Si99": [3.36, 2.02, 6.22], "Si100": [2.69, 8.97, 6.55], "Si101": [3.28, 1.28, 1.63], "Si102": [3.9, 8.72, 1.04], "Si103": [1.99, 8.68, 10.8], "Si104": [0.98, 1.69, 11.69], "Si105": [9.16, 9.0, 6.01], "Si107": [8.18, 8.71, 10.62]}}, {"charge": "−2", "unpaired_electrons": 1, "carriers": "on or beside the defect", "formation_energy_in_r2scan_ev": 14.11, "correction_included_in_hse06_ev": 0.88, "La_atoms_that_moved_over_1.2_angstrom_and_may_have_moved_the_defect": 1, "atoms_with_most_spin": [{"atom": "O56", "spin": 0.88, "from_where_the_vacancy_was_made_angstrom": 2.0, "bonds": "Si at 1.67, La at 2.91 Å"}], "other_minima": [{"uncorrected_energy_over_this_in_hse06_ev": -0.39, "unpaired_electrons": 1, "carriers": "some trapped elsewhere in the film"}], "unpaired_electrons_tried_in_either_method": [1], "starts": {"HSE06": 3, "r²SCAN": 17}, "largest_force_ev_per_angstrom": 0.023, "relaxed_positions_of_atoms_that_moved_over_0.15_angstrom": {"La1": [4.6, 4.28, 3.59], "La2": [4.68, 8.47, 8.94], "La3": [4.4, 10.46, 4.21], "La5": [5.23, 3.98, 9.06], "La6": [7.7, 11.04, 7.89], "La7": [6.16, -0.59, 12.0], "La8": [8.53, 6.48, 8.45], "La9": [9.49, 0.9, 11.85], "La11": [2.34, 5.3, 6.86], "La12": [11.76, 3.82, 9.85], "La13": [10.57, 7.73, 0.94], "La14": [6.31, 6.58, 0.4], "La15": [3.5, 0.7, 9.6], "La16": [12.26, 11.26, 2.53], "La19": [8.45, 10.42, 3.23], "O20": [4.74, 9.8, 2.0], "O21": [5.61, 4.42, 1.28], "O23": [6.3, 9.06, 4.03], "O24": [8.42, 5.74, 1.29], "O25": [8.33, 8.65, 7.49], "O26": [0.38, 6.06, 5.66], "O27": [2.41, 9.37, 0.63], "O28": [11.98, 1.12, 7.52], "O29": [7.05, 7.84, 9.83], "O30": [4.57, 5.63, 10.62], "O32": [3.75, 0.47, 0.3], "O33": [9.69, 3.18, 4.59], "O34": [10.76, 9.5, 2.6], "O35": [10.61, 8.56, 6.11], "O36": [1.69, 1.79, 1.28], "O37": [3.81, 2.46, 7.71], "O38": [2.54, 9.77, 9.65], "O40": [1.52, 1.75, 10.28], "O42": [6.57, 6.36, 3.72], "O43": [-0.13, 0.29, 0.27], "O44": [4.66, 6.21, 7.99], "O45": [3.77, 7.32, 1.59], "O47": [9.65, 7.97, 10.08], "O49": [8.0, 8.52, 0.53], "O50": [4.52, 5.34, 5.63], "O52": [10.05, 1.2, 2.73], "O53": [2.32, 4.88, 9.36], "O54": [2.76, 5.39, 2.97], "O55": [9.61, 5.36, 6.29], "O56": [11.98, 2.81, 3.42], "O57": [8.07, 11.2, 1.26], "O58": [2.19, 7.69, 7.26], "O59": [8.37, 7.81, 4.94], "O60": [10.63, 5.45, -0.02], "O61": [4.02, 9.63, 6.82], "O62": [8.2, 10.26, 10.28], "O63": [10.56, 1.74, 9.69], "O64": [-0.47, 2.84, 0.24], "O65": [6.08, 7.42, 6.13], "O66": [2.17, 5.62, 0.34], "O67": [10.4, 6.74, 3.09], "O68": [6.76, 1.4, 6.59], "O69": [6.46, 0.51, 4.07], "O70": [4.23, 2.42, 1.89], "O71": [7.26, 5.0, 10.17], "O72": [6.78, 5.04, 7.15], "O73": [2.51, 8.89, 4.8], "O74": [7.3, 2.58, 9.19], "O75": [2.87, 0.35, 2.95], "O76": [1.34, 10.03, 6.87], "O77": [2.67, 3.43, 5.47], "O78": [9.73, 3.79, 2.15], "O79": [10.36, 10.61, 8.44], "O80": [6.49, 1.95, 0.51], "O81": [5.48, -0.6, 9.47], "O82": [1.11, 7.33, 2.01], "O83": [4.57, 2.72, 10.85], "O84": [0.29, 11.14, 4.7], "O85": [8.87, 3.32, 11.37], "O86": [2.45, 0.8, 6.13], "O87": [9.36, 4.2, 8.9], "O88": [8.61, 10.35, 5.63], "O89": [4.97, 8.5, 11.35], "Si90": [5.27, 2.96, 0.64], "Si91": [6.73, 7.67, 4.64], "Si92": [2.97, 5.75, 10.56], "Si93": [1.01, 11.43, 6.08], "Si94": [2.38, 6.38, 1.79], "Si96": [10.33, 2.69, 3.23], "Si97": [5.55, 5.97, 6.66], "Si98": [6.23, 1.71, 5.1], "Si99": [3.33, 2.18, 6.18], "Si100": [2.59, 9.0, 6.41], "Si101": [3.17, 1.2, 1.61], "Si102": [3.92, 8.85, 1.02], "Si104": [0.74, 1.47, 11.66], "Si105": [9.05, 8.88, 6.06], "Si107": [8.28, 8.65, 10.59]}}, {"charge": "−3", "unpaired_electrons": 0, "lowest_of_the_charges_tried_at_fermi_levels": "above 1.84 eV", "formation_energy_in_r2scan_ev": 14.77, "correction_included_in_hse06_ev": 1.7, "La_atoms_that_moved_over_1.2_angstrom_and_may_have_moved_the_defect": 1, "unpaired_electrons_tried_in_either_method": [0], "starts": {"HSE06": 2, "r²SCAN": 13}, "largest_force_ev_per_angstrom": 0.012, "relaxed_positions_of_atoms_that_moved_over_0.15_angstrom": {"La1": [4.61, 4.26, 3.58], "La2": [4.69, 8.4, 8.94], "La3": [4.38, 10.43, 4.2], "La4": [0.18, 8.1, 4.16], "La5": [5.24, 3.92, 9.07], "La6": [7.67, 11.03, 7.92], "La7": [6.16, -0.67, 11.99], "La8": [8.55, 6.45, 8.43], "La9": [9.43, 0.92, 11.91], "La11": [2.35, 5.31, 6.84], "La12": [11.75, 3.83, 9.82], "La13": [10.58, 7.79, 0.99], "La14": [6.35, 6.53, 0.4], "La15": [3.51, 0.63, 9.6], "La16": [12.22, 11.55, 2.63], "La19": [8.5, 10.53, 3.27], "O20": [4.75, 9.74, 2.0], "O21": [5.67, 4.37, 1.29], "O23": [6.28, 9.07, 4.09], "O24": [8.47, 5.73, 1.32], "O25": [8.27, 8.64, 7.52], "O26": [0.41, 6.18, 5.69], "O27": [2.44, 9.31, 0.64], "O28": [11.92, 1.06, 7.48], "O29": [7.05, 7.79, 9.82], "O30": [4.57, 5.56, 10.64], "O31": [4.53, 1.6, 5.23], "O32": [3.79, 0.42, 0.29], "O34": [10.75, 9.59, 2.61], "O35": [10.57, 8.54, 6.19], "O36": [1.77, 1.81, 1.18], "O37": [3.78, 2.37, 7.73], "O38": [2.56, 9.73, 9.67], "O40": [1.51, 1.67, 10.21], "O42": [6.58, 6.37, 3.72], "O43": [-0.18, 0.36, 0.33], "O44": [4.67, 6.13, 8.0], "O45": [3.77, 7.26, 1.63], "O47": [9.66, 7.96, 10.05], "O49": [8.01, 8.44, 0.49], "O50": [4.51, 5.36, 5.61], "O52": [9.76, 1.25, 2.75], "O53": [2.32, 4.84, 9.37], "O54": [2.74, 5.32, 2.97], "O56": [11.86, 2.44, 3.53], "O57": [8.06, 11.06, 1.22], "O58": [2.34, 7.68, 7.36], "O59": [8.35, 7.81, 4.97], "O60": [10.65, 5.5, -0.04], "O61": [4.06, 9.68, 6.89], "O62": [8.18, 10.22, 10.27], "O63": [10.54, 1.72, 9.69], "O64": [-0.4, 2.92, 0.16], "O65": [6.08, 7.39, 6.16], "O66": [2.15, 5.61, 0.36], "O67": [10.4, 6.87, 3.12], "O68": [6.74, 1.4, 6.61], "O69": [6.45, 0.51, 4.08], "O70": [4.3, 2.36, 1.88], "O71": [7.27, 4.97, 10.16], "O72": [6.79, 5.01, 7.14], "O73": [2.56, 8.86, 4.88], "O74": [7.32, 2.54, 9.25], "O75": [2.88, 0.35, 2.92], "O76": [1.38, 10.0, 6.97], "O77": [2.73, 3.42, 5.49], "O79": [10.33, 10.59, 8.44], "O80": [6.57, 1.89, 0.52], "O81": [5.5, -0.65, 9.5], "O82": [1.12, 7.31, 2.08], "O83": [4.63, 2.65, 10.87], "O84": [0.29, 10.85, 4.77], "O85": [8.91, 3.34, 11.4], "O87": [9.36, 4.17, 8.9], "O88": [8.6, 10.35, 5.67], "O89": [4.99, 8.41, 11.38], "Si90": [5.34, 2.91, 0.65], "Si91": [6.72, 7.67, 4.66], "Si92": [2.96, 5.71, 10.58], "Si93": [0.98, 11.34, 6.1], "Si94": [2.36, 6.35, 1.82], "Si96": [10.33, 2.68, 3.31], "Si97": [5.55, 5.94, 6.66], "Si99": [3.3, 2.12, 6.2], "Si100": [2.65, 9.0, 6.49], "Si101": [3.2, 1.17, 1.58], "Si102": [3.94, 8.78, 1.04], "Si103": [2.0, 8.71, 10.79], "Si104": [0.75, 1.49, 11.62], "Si105": [9.01, 8.87, 6.11], "Si106": [8.23, 3.66, 9.93], "Si107": [8.27, 8.61, 10.56]}}]}